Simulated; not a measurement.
{"material": "amorphous SiO₂/largely crystalline HfO₂ with an oxide layer of 75% Sm and 25% Rb", "family": "dipole layers between amorphous silica and largely crystalline hafnia", "design": {"dopant": "Rb", "codopant": "Sm", "share": 75}, "added_cations_1e14_per_cm2": {"Rb": 1.81, "Sm": 5.44}, "method": "Learned potentials made this structure. NEP89 quenched the two films, and PET-MAD relaxed them, and then, with every mass set to 25 u, melted the middle of the stack at 5000 K, held it at 3200 K for 4.5 ps, cooled it to 1400 K in 9 ps and then to 100 K, and relaxed it. r²SCAN in our DFT code at 500 eV (PAW, Γ point, dipole correction) then relaxed it for up to 12 steps, towards 0.12 eV/Å. Atoms tagged 0 stayed where the potentials put them, and those tagged 2 moved as one body. The undoped stacks' and crystalline oxides' values were calculated beforehand in our DFT code, with the same PAW files. A threshold shift is the vacuum step of a blank, which is the same stack with a layer of HfO₂, less this stack's. The learned potential is poor for open 4f shells, so it melted Y in place of Sm, and only the DFT relaxation tells the two apart. There Sm is trivalent, with its 4f electrons held in the core, so their levels are left out of the gap.", "check_against_measurements": "This method missed its check: for six elements, differences between mean shifts were 0.32 V off, where 0.25 was allowed and predicting no change gives 0.44. That supports a large change's direction, and not its size. The other quantities are unchecked. No measured shift was compared for Rb. No measured shift was compared for Sm.", "limits": "There is no silicon channel, gate metal or fixed charge, and the layer was put at the interface by hand. The potentials have no explicit long-range electrostatics. PET-MAD's energies favour large dipoles more than r²SCAN's do, so it probably exaggerates differences between layers. The slab's free faces can set its gap. The melt's height is fixed by an assumed volume for each oxide, which the added thickness mostly repeats.", "note": "This is one small glass. Its step scatters from glass to glass by 0.6 to 1.2 V, depending on the layer, so only the mean of many is a prediction. A state's shares are as our DFT code divides it among the atoms, and another division would give other shares.", "caution": "Some of these results are doubtful; see the notes after them.", "zero_of_the_shifts": "The blank only adds HfO₂ to HfO₂, which should shift nothing, yet its vacuum step lies 0.26 ± 0.05 V from that of the stack with no layer, for an unknown cause. So the zero of these shifts is unsure by about that much, and those from the blank were mostly more negative than the measured ones.", "threshold_shift_of_all_cells_V": {"mean": -0.799, "standard_error": 0.088, "cells": 126, "mean_from_the_stack_with_no_layer": -0.53}, "r2SCAN": {"vacuum_step_hafnia_less_silica_eV": -0.927, "slab_gap_eV": 3.06, "highest_filled_state_shares": {"O": 0.93, "Si": 0.04, "Hf": 0.0, "Rb": 0.03, "Sm": 0.0}, "lowest_empty_state_shares": {"O": 0.56, "Si": 0.05, "Hf": 0.13, "Rb": 0.02, "Sm": 0.24}, "threshold_shift_V": -0.713, "largest_force_left_eV_per_angstrom": 0.817, "dopants": {"Rb": {"effective_coordination_number": 6.48, "oxygen_bond_angstrom": 2.975, "share_of_its_oxygens_on_Si": 1.0, "share_of_its_oxygens_on_Hf": 0.0}, "Sm": {"effective_coordination_number": 5.64, "oxygen_bond_angstrom": 2.342, "share_of_its_oxygens_on_Si": 0.35, "share_of_its_oxygens_on_Hf": 0.77}}, "Si_O_Si_bridges": 42, "oxygens_on_one_Si": 12, "O_O_bonds": 0}, "HSE06_on_that_structure": {"vacuum_step_hafnia_less_silica_eV": -1.03, "slab_gap_eV": 4.104}, "structure_from_the_learned_potentials": {"cell_angstrom": [10.5, 10.5, 29.0], "elements": "O O Si O Si O Si O O O O Si O Si O O Si O O O O O O Si O O O O Si O O O Si Si Si O O Si O O Si O Si O O Si Si O O Si O Si Si O Si Si O O O O O O O O O O O Si O O Si Si O O Hf Hf O O O Hf Hf O O O O Hf Hf O Hf O Hf Hf O O O O O O O Hf Hf O O O O O O O O O Hf Hf O O O Hf Hf O O Hf O Hf O O O O Hf O Hf Hf O Hf Hf O O O O O Hf O Hf O O O Rb O Sm O Sm Sm O O O O Rb O Sm Sm O Sm O O", "tags": "000011001110110101010000001100001000010110110011101011110100011001001010111221221112122122212111212211112111122112121222212221112221122212121221111111111111111111", "positions_angstrom": [[2.664, 7.051, 7.263], [5.564, 3.476, 7.734], [6.219, 0.589, 6.764], [2.446, 10.055, 8.674], [3.641, 3.142, 11.535], [8.02, 0.827, 15.5], [6.163, 3.412, 6.234], [1.375, 8.033, 5.23], [7.182, 7.188, 16.202], [6.66, 6.463, 9.802], [10.244, 8.197, 11.747], [8.824, 4.387, 7.052], [4.527, 3.45, 12.85], [7.152, 1.209, 14.193], [7.292, 1.156, 7.876], [0.303, 5.574, 11.09], [5.41, 6.345, 5.74], [4.167, 7.184, 9.577], [6.736, 7.254, 5.431], [0.415, 10.024, 10.107], [0.376, 8.959, 7.481], [8.032, 5.595, 7.732], [9.531, 3.603, 8.292], [0.558, 3.048, 8.314], [3.46, 4.846, 8.312], [6.916, 9.828, 6.03], [3.131, 1.648, 11.558], [6.073, 8.568, 11.194], [0.179, 8.973, 5.883], [4.008, 6.889, 5.046], [3.392, 2.081, 8.334], [5.607, 4.732, 5.416], [0.831, 4.041, 11.227], [7.649, 8.38, 6.222], [3.836, 6.4, 8.19], [9.908, 4.815, 5.911], [5.872, 1.86, 5.767], [0.25, 9.783, 11.736], [5.21, 6.528, 7.339], [1.214, 7.668, 9.621], [9.699, 1.865, 12.952], [7.77, 8.082, 7.832], [5.418, 7.127, 10.656], [9.175, 7.0, 9.688], [9.162, 8.438, 5.584], [3.307, 0.58, 7.712], [7.866, 6.786, 8.783], [10.293, 3.162, 12.114], [8.127, 2.191, 13.265], [0.934, 4.253, 5.806], [2.355, 4.222, 11.821], [4.21, 3.451, 8.598], [5.933, 9.086, 12.762], [4.397, 9.314, 13.064], [1.141, 9.158, 8.91], [5.982, 7.826, 15.276], [0.987, 2.714, 5.184], [4.522, 3.502, 10.198], [1.383, 4.032, 7.335], [1.86, 5.415, 5.172], [4.829, 0.07, 7.46], [1.033, 3.219, 9.838], [6.675, 0.063, 13.033], [2.594, 0.757, 6.257], [7.766, 3.491, 6.252], [9.651, 0.486, 12.035], [0.278, 0.039, 5.376], [2.464, 6.873, 5.643], [4.949, 6.293, 11.917], [0.528, 1.597, 7.566], [0.014, 7.09, 10.572], [1.073, 1.298, 6.036], [4.742, 6.795, 15.138], [10.365, 3.771, 20.27], [8.712, 4.802, 19.943], [2.427, 8.668, 23.533], [0.957, 8.671, 22.14], [1.258, 6.108, 16.924], [8.928, 8.679, 21.932], [2.429, 1.666, 23.533], [8.502, 2.316, 17.396], [5.234, 5.197, 17.457], [9.769, 6.698, 20.311], [1.282, 10.419, 23.954], [7.99, 2.829, 19.328], [2.428, 5.164, 23.531], [10.345, 3.417, 22.418], [4.931, 3.35, 20.224], [7.682, 5.169, 23.517], [3.726, 6.916, 23.903], [5.091, 6.918, 22.427], [3.808, 1.664, 19.646], [3.725, 10.417, 23.908], [1.986, 2.377, 19.275], [10.247, 8.999, 15.433], [0.035, 2.582, 17.503], [8.928, 1.668, 21.935], [4.634, 7.018, 20.382], [0.96, 5.166, 22.134], [5.089, 10.418, 22.43], [4.813, 5.25, 19.524], [1.214, 8.15, 19.053], [2.91, 0.576, 15.102], [1.355, 10.269, 17.068], [3.674, 8.672, 21.947], [9.153, 4.96, 17.958], [6.912, 5.62, 19.276], [3.918, 7.963, 18.068], [2.504, 8.153, 15.958], [6.203, 8.669, 22.134], [5.092, 3.417, 22.427], [1.006, 10.431, 14.862], [3.022, 5.296, 18.647], [6.206, 1.666, 22.141], [7.2, 3.681, 16.449], [10.347, 6.918, 22.416], [0.703, 8.058, 16.962], [8.978, 6.921, 23.885], [6.535, 10.416, 23.952], [7.68, 8.669, 23.519], [8.931, 5.17, 21.932], [3.066, 8.38, 19.788], [1.281, 3.418, 23.954], [8.977, 10.421, 23.896], [3.678, 1.665, 21.947], [10.491, 10.38, 20.258], [7.303, 5.512, 17.287], [0.069, 1.579, 14.266], [7.683, 1.667, 23.523], [10.343, 10.421, 22.42], [3.726, 3.414, 23.903], [7.205, 0.879, 19.841], [9.569, 8.599, 19.753], [6.206, 5.169, 22.133], [6.536, 3.422, 23.948], [1.284, 6.915, 23.948], [9.314, 8.096, 17.837], [8.976, 3.42, 23.888], [0.73, 0.897, 18.602], [3.677, 5.164, 21.947], [3.314, 6.325, 16.758], [0.959, 1.669, 22.138], [6.537, 6.92, 23.947], [5.331, 0.309, 20.268], [8.017, 10.113, 9.772], [4.189, 1.686, 17.678], [4.966, 3.144, 16.304], [5.72, 1.822, 14.652], [0.993, 4.328, 18.443], [3.881, 5.422, 13.519], [6.856, 1.028, 17.922], [2.895, 10.311, 19.292], [1.353, 9.937, 12.893], [6.639, 8.053, 13.795], [7.352, 3.122, 10.078], [5.699, 9.247, 16.023], [7.876, 9.606, 17.003], [3.696, 9.957, 16.895], [7.775, 9.525, 19.516], [4.06, 0.879, 13.352], [3.431, 4.6, 15.539], [9.327, 0.501, 17.953]]}, "structure_after_r2SCAN": {"cell_angstrom": [10.5, 10.5, 29.0], "elements": "O O Si O Si O Si O O O O Si O Si O O Si O O O O O O Si O O O O Si O O O Si Si Si O O Si O O Si O Si O O Si Si O O Si O Si Si O Si Si O O O O O O O O O O O Si O O Si Si O O Hf Hf O O O Hf Hf O O O O Hf Hf O Hf O Hf Hf O O O O O O O Hf Hf O O O O O O O O O Hf Hf O O O Hf Hf O O Hf O Hf O O O O Hf O Hf Hf O Hf Hf O O O O O Hf O Hf O O O Rb O Sm O Sm Sm O O O O Rb O Sm Sm O Sm O O", "tags": "000011001110110101010000001100001000010110110011101011110100011001001010111221221112122122212111212211112111122112121222212221112221122212121221111111111111111111", "positions_angstrom": [[2.664, 7.051, 7.263], [5.564, 3.476, 7.734], [6.219, 0.589, 6.764], [2.446, 10.055, 8.674], [3.55, 2.888, 11.45], [8.248, 0.462, 15.306], [6.163, 3.412, 6.234], [1.375, 8.033, 5.23], [7.507, 6.368, 15.864], [6.63, 6.323, 9.708], [10.478, 8.101, 11.85], [8.824, 4.387, 7.052], [4.352, 3.05, 12.84], [7.272, 0.753, 14.02], [7.292, 1.156, 7.876], [0.337, 5.51, 11.03], [5.41, 6.345, 5.74], [4.14, 7.18, 9.574], [6.736, 7.254, 5.431], [0.471, 9.937, 10.166], [0.376, 8.959, 7.481], [8.032, 5.595, 7.732], [9.531, 3.603, 8.292], [0.558, 3.048, 8.314], [3.46, 4.846, 8.312], [6.916, 9.828, 6.03], [3.082, 1.405, 11.218], [6.066, 8.364, 11.149], [0.179, 8.973, 5.883], [4.008, 6.889, 5.046], [3.392, 2.081, 8.334], [5.607, 4.732, 5.416], [0.753, 3.948, 11.194], [7.649, 8.38, 6.222], [3.836, 6.4, 8.19], [9.908, 4.815, 5.911], [5.872, 1.86, 5.767], [0.351, 9.737, 11.822], [5.21, 6.528, 7.339], [1.193, 7.597, 9.546], [9.678, 1.778, 12.879], [7.77, 8.082, 7.832], [5.408, 6.95, 10.608], [9.112, 7.049, 9.798], [9.162, 8.438, 5.584], [3.307, 0.58, 7.712], [7.875, 6.781, 8.787], [10.109, 3.114, 11.98], [8.07, 1.929, 13.167], [0.934, 4.253, 5.806], [2.255, 3.961, 11.825], [4.21, 3.451, 8.598], [6.138, 8.693, 12.767], [4.656, 8.962, 13.267], [1.153, 9.13, 8.915], [6.279, 7.087, 15.058], [0.987, 2.714, 5.184], [4.472, 3.45, 10.209], [1.383, 4.032, 7.335], [1.86, 5.415, 5.172], [4.829, 0.07, 7.46], [1.027, 3.136, 9.823], [7.103, -0.513, 12.985], [2.594, 0.757, 6.257], [7.766, 3.491, 6.252], [9.685, 0.383, 12.016], [0.278, 0.039, 5.376], [2.464, 6.873, 5.643], [4.964, 5.998, 11.788], [0.528, 1.597, 7.566], [0.04, 7.055, 10.575], [1.073, 1.298, 6.036], [5.003, 6.111, 15.049], [10.537, 2.787, 19.872], [8.892, 3.906, 19.661], [2.642, 7.763, 23.241], [1.171, 7.766, 21.848], [1.404, 5.532, 16.694], [9.142, 7.774, 21.64], [2.643, 0.761, 23.24], [8.631, 1.64, 17.12], [5.396, 4.515, 17.215], [10.011, 5.77, 19.976], [1.496, 9.514, 23.662], [8.021, 2.072, 19.116], [2.642, 4.259, 23.238], [10.559, 2.512, 22.125], [5.135, 2.524, 19.973], [7.896, 4.265, 23.225], [3.94, 6.012, 23.611], [5.305, 6.014, 22.135], [4.059, 0.834, 19.426], [3.939, 9.512, 23.616], [2.242, 1.636, 18.93], [10.364, 8.9, 15.405], [0.35, 1.512, 16.811], [9.142, 0.764, 21.643], [4.845, 6.179, 20.094], [1.174, 4.262, 21.842], [5.303, 9.513, 22.138], [5.007, 4.425, 19.274], [1.424, 7.403, 18.754], [2.876, 0.467, 15.168], [1.6, 9.589, 17.046], [3.888, 7.767, 21.655], [9.3, 3.915, 17.592], [7.148, 4.822, 18.998], [4.117, 7.331, 17.842], [2.721, 7.454, 15.628], [6.418, 7.765, 21.842], [5.306, 2.513, 22.135], [0.883, 10.629, 15.207], [3.195, 4.57, 18.431], [6.42, 0.762, 21.848], [7.243, 2.922, 16.193], [10.561, 6.014, 22.124], [0.946, 7.548, 16.653], [9.193, 6.017, 23.593], [6.75, 9.512, 23.66], [7.895, 7.765, 23.227], [9.146, 4.266, 21.64], [3.244, 7.612, 19.556], [1.495, 2.514, 23.662], [9.191, 9.516, 23.604], [3.892, 0.76, 21.654], [10.685, 9.445, 20.038], [7.438, 4.732, 17.011], [0.109, 1.702, 14.157], [7.897, 0.762, 23.231], [10.557, 9.516, 22.128], [3.94, 2.509, 23.611], [7.48, 0.04, 19.495], [9.782, 7.674, 19.457], [6.42, 4.265, 21.841], [6.751, 2.517, 23.656], [1.498, 6.011, 23.656], [9.591, 7.28, 17.51], [9.19, 2.515, 23.596], [0.947, 0.133, 18.598], [3.892, 4.26, 21.655], [3.458, 5.699, 16.623], [1.174, 0.765, 21.846], [6.752, 6.016, 23.655], [5.569, -0.556, 19.948], [8.013, 10.124, 9.823], [4.461, 0.91, 17.496], [4.923, 2.46, 15.976], [5.753, 1.133, 14.355], [1.182, 3.507, 17.948], [3.733, 5.172, 13.412], [7.058, 0.244, 17.613], [2.983, 9.57, 19.244], [1.448, 10.072, 12.966], [6.809, 7.445, 13.556], [7.321, 3.23, 10.195], [6.04, 8.484, 15.844], [8.21, 8.893, 16.677], [3.993, 9.292, 16.593], [8.032, 8.645, 19.146], [3.704, 0.378, 13.102], [3.379, 4.046, 15.38], [9.463, -0.032, 18.026]]}, "notes_on_the_results": {"known_limit": "Where our DFT code holds a lanthanide's 4f shell in the core, it uses pslibrary's PAW files with an added f projector. That projector was set by agreement with VASP, so a repeat in VASP isn't wholly independent. "}, "run_times": ["melt and quench of 2 cells with the learned potential PET-MAD, 64 runs (162 atoms): 2,104 to 6,999 s each on 4 vCPUs (AMD EPYC, Intel Xeon).", "r²SCAN relaxation in our DFT code, 127 runs (162 atoms): 196 to 1,359 s each on 16 vCPUs (AMD EPYC, Intel Xeon).", "HSE06 single point in our DFT code, 4 runs (162 atoms): 490 to 1,117 s each on 16 vCPUs (AMD EPYC, Intel Xeon)."]}